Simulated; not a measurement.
{"material": "amorphous Al₇₃Ge₂₇ oxide", "nominal_atomic_percent": {"Al": 27.7, "Ge": 10.25, "O": 62.05}, "how_its_cells_were_made": "The learned potential PET-MAD-S 1.6 cooled 6 melts of about 101 atoms (starting temperature 3200 to 3800 K) at 71 to 84 K/ps, with its pressure corrected to DFT's, to 45% of their starting temperature, and then to 300 K in a few ps. VASP, in r²SCAN+rVV10 without spin, then relaxed each glass's atoms and volume at 0 K. Springs kept the hot anions from pairing. So fast a quench leaves more disorder than a real glass has, and the composition may really crystallise or unmix.", "cells": 6, "density": {"method": "The volume that VASP's r²SCAN+rVV10 gave after the learned potential's quench.", "known_error": "It was 4% from the measured density (root mean square) in 45 oxide glasses and dense films.", "g_per_cm3": 3.67}, "thermal_conductivity": {"method": "Calculated by the harmonic theory of Allen and Feldman, in r²SCAN+rVV10 without spin, by our plane-wave PAW DFT code. That relaxed each cell's atoms again at its volume, to 0.003 eV/Å, and found its force constants by perturbation theory, at 500 eV and Γ. They were interpolated to 4×4×4 wavevectors, with the long-ranged forces of the Born charges. A mode's diffusivity sums its couplings to the others by the heat flux, and we gave that sum's delta function a Gaussian's standard deviation of 1.4 to 1.5 meV, which is four spacings of the lower half of the modes. The modes have Bose–Einstein statistics, and the structure is frozen at every temperature. Anharmonicity, the long free paths of sound waves, any electrons' heat and a film's interfaces are left out.", "known_error": "It usually reads low, and it failed its check on films. For about 55 bulk oxide glasses at room temperature, it gave a median 0.8 of the measured value, and 0.65 to 1.1 for eight in ten. About a quarter of those were measured as diffusivities, which we multiplied by our own heat capacities. For 19 oxide and nitride films the median was 0.8 too, but that range was 0.5 to 1.6, and it predicted the changes between one laboratory's films no better than assuming none. In–Zn and In–Ga–Zn oxides read 0.45 to 0.75, and no oxide of Hf or Zr could be checked. Other temperatures are nearly unchecked, and the cold values can be much lower still, as Si₃N₄'s was at 100 K.", "numerical_tests": "In tests on three to fourteen oxide cells each, other k-points, a higher cutoff or HSE06 moved the value at 300 K by under 2%. Twice the atoms moved Al₂O₃'s by 2%, and SiO₂'s by −1 ± 8%. VASP's force constants, with our own sum, agreed within 3% in two cells.", "cautions": ["Some of these results are doubtful; see the notes after them."], "at_300_k_w_per_m_k": 1.18, "its_standard_error_over_the_cells": 0.03, "by_cell_at_300_k_w_per_m_k": {"1": 1.24, "2": 1.23, "3": 1.09, "4": 1.24, "5": 1.07, "6": 1.19}, "thermal_diffusivity_at_300_k_mm2_per_s": 0.483, "by_temperature_w_per_m_k": {"100 K": 0.485, "150 K": 0.738, "200 K": 0.93, "250 K": 1.07, "300 K": 1.18, "400 K": 1.31, "500 K": 1.39, "600 K": 1.44}, "notes_on_the_results": {"cautions": ["In cell 6, some interpolated modes away from Γ are imaginary, and are left out."]}}, "minimum_thermal_conductivity": {"method": "Cahill and Pohl's formula, for comparison, with the speeds of sound from Voigt's averages of VASP's r²SCAN+rVV10 elastic constants. For those a learned potential proposed how the ions follow a strain.", "known_error": "For about 75 oxides and nitrides, the value at 300 K was a median 1.0 times the measured one, and 0.7 to 1.6 for eight in ten. Such cells' Young's moduli average about a fifth under the measured ones, so the speeds are probably a tenth low.", "longitudinal_and_transverse_speeds_km_per_s": [6.69, 3.75], "at_300_k_w_per_m_k": 1.3, "at_high_temperature_w_per_m_k": 1.6}, "thermodynamics": {"method": "Our harmonic sums over the same r²SCAN+rVV10 modes of our DFT code, at constant volume.", "known_error": "They weren't checked against measurements. They leave out anharmonicity, expansion, the glass transition and the configurational entropy.", "heat_capacity_j_per_g_k": {"100 K": 0.21, "150 K": 0.354, "200 K": 0.479, "250 K": 0.581, "300 K": 0.662, "400 K": 0.774, "500 K": 0.842, "600 K": 0.885}, "vibrational_entropy_at_300_k_j_per_k_and_mole_of_atoms": 14.4, "zero_point_energy_mev_per_atom": 87.6}, "vibrations": {"method": "Our sums over the same harmonic r²SCAN+rVV10 modes and Allen–Feldman diffusivities of our DFT code, with the cells pooled. A participation ratio is 1 where all atoms share a mode's energy equally.", "known_error": "They weren't checked against measurements. In four cells of various glasses, VASP's wavenumbers agreed within about 5 cm⁻¹ (root mean square). So small a cell describes the lowest band poorly, and overstates a localised mode's participation ratio.", "columns": ["per cent of the modes", "their mean diffusivity in mm²/s", "per cent of the conductivity at 300 K", "their mean participation ratio at Γ", "per cent of the infrared intensity at Γ, by the Born charges of every cell"], "by_wavenumber_per_cm": {"0 to 100": [3.7, 0.965, 11.1, 0.28, 0.5], "100 to 200": [12.1, 0.62, 22.5, 0.39, 2.4], "200 to 300": [15.1, 0.539, 22.6, 0.47, 6.3], "300 to 400": [14.2, 0.482, 17.1, 0.46, 10.2], "400 to 500": [11.6, 0.423, 10.6, 0.42, 11.3], "500 to 600": [11.0, 0.349, 7.0, 0.38, 14.7], "600 to 700": [10.7, 0.269, 4.3, 0.32, 20.3], "700 to 800": [8.8, 0.248, 2.6, 0.25, 17.2], "800 to 900": [7.6, 0.23, 1.6, 0.18, 10.6], "900 to 1000": [4.1, 0.166, 0.5, 0.08, 4.3], "1000 to 1100": [1.3, 0.076, 0.1, 0.03, 2.0]}}, "dielectric_response": {"method": "Perturbation theory in r²SCAN+rVV10 by our DFT code, on a shifted 2×2×2 mesh, with the ions' part from the harmonic modes at Γ. One soft mode can dominate that part in a cell, so these are medians over every cell.", "known_error": "These weren't themselves checked against measurements. In 356 oxide cells both constants were a median 2% above those of a method in VASP, whose static constant erred by about 25% against measured oxides. That one was 1.6 to 1.8 times too high for five of nine films with much La or Zr, and only 0.4 to 0.6 of the four highest measured constants, those of Nb₂O₅, SrTa₂O₆, LaLuO₃ and a bismuth borate.", "electronic_dielectric_constant": 2.94, "static_dielectric_constant": 9.31, "mean_born_charges_e": {"Al": 2.83, "Ge": 3.39, "O": -1.83}}, "run_times": ["r²SCAN+rVV10 relaxation, perturbation theory with a field and Allen–Feldman sums in our DFT code, 6 runs (100 to 103 atoms): 359 to 469 s each on 16 vCPUs (AMD EPYC)."]}